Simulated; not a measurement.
{"formula": "NaIn2NpBr6", "space_group": "R3", "property": "Mössbauer parameters", "of": {"nucleus": "237Np"}, "method": {"name": "r²SCAN", "program": "dft", "known_error": "In our tests its isomer shifts missed 6 measured ones by 6 mm/s on average, of a range of 92."}, "notes": ["The parameters are for atoms at rest. They are calculated with harder PAW data than usual. Velocities are for the γ ray of 59.54 keV. They are calculated without the U, on the structure and in the magnetic order that r²SCAN+U gave. The coupling is eQVzz, for the ground level's tabulated quadrupole moment Q of +3886 mb (Stone, IAEA, INDC(NDS)-0833, 2021).", "The isomer shift is against NpAl₂, from the density at the nucleus by a straight line that is fitted to the measured shifts of 6 sites. So few sites, of which only one is in a metal, make the known error itself unsure. The one of Np(VI) was missed by 16 mm/s when it was left out of the fit. We haven't compared this nucleus's calculated couplings with measured ones.", "Spin–orbit coupling is left out, which can move the gradients at and beside In and Np. In our tests it moved some heavy elements' by next to nothing, and Bi's in Bi₂Se₃ by over half.", "The gradients are those of the magnetic state, whose order, uneven filling of the orbitals or slight distortion can give a site a gradient or an asymmetry that the structure's symmetry forbids.", "The remaining notes are on the crystal's structure and ground state.", "The ground state's moments on neptunium are the spins alone, without the orbital moments that spin–orbit coupling brings. The real moments on neptunium, and their order, may be quite different, or they may vanish.", "r²SCAN+U can choose the wrong magnetic order, or give one to a crystal that really has none."], "caution": "The crystal's structure or ground state is in some doubt; see the notes after the results.", "values": {"sites": {"Np": {"isomer_shift_mm_per_s": 29, "quadrupole_coupling_mm_per_s": null}}}, "structure": {"cell": {"a": 7.971, "c": 19.827}, "sites": [["Na", "3a", 0, 0, 0], ["In", "3a", 0, 0, 0.2131], ["In", "3a", 0, 0, 0.717], ["Np", "3a", 0, 0, 0.5046], ["Br", "9b", 0.009, 0.5895, 0.7617], ["Br", "9b", 0.026, 0.4163, 0.265]], "relaxed_in": "r²SCAN+U (U = 1 eV on Np)", "starting_structure": "a calculated one from the Alexandria database"}, "ground_state": {"method": "r²SCAN+U", "program": "dft", "energy_above_hull_meV_per_atom": 37, "magnetic_order": "ferromagnetic", "kind_of_order_is_decided_in_this_method": false}, "notes_on_the_results": {"notes": ["At Np the calculation gives a quadrupole coupling eQVzz of −5.52 mm/s, from Vzz = −2.82 along c and η = 0, with Vzz in 10²¹ V/m².", "No quadrupole coupling is given as a value, since the f shell may be partly filled, and this calculation can't be relied on for which of its orbitals are filled.", "No hyperfine field is given, since at Np it usually comes mostly from the 5f electrons' orbital moment, which needs spin–orbit coupling.", "The remaining notes are on the crystal's structure and ground state.", "The magnetic order is undecided, since the lowest states are too close to rank with confidence. The spins lie 8.0 Å or more apart and hardly couple, so they would be paramagnetic at all but the lowest temperatures.", "The electrons with a U may settle in several states, and this is the lowest that a search found in this cell."]}, "run_times": {"this_property": ["r²SCAN single point (10 atoms, 3×3×3 k-mesh, spin-polarised): 36 s on 4 vCPUs (Intel Xeon).", "r²SCAN single point (10 atoms, 5×5×5 k-mesh, spin-polarised): 44 s on 16 vCPUs (Intel Xeon).", "r²SCAN single point with electric field gradients (10 atoms, 5×5×5 k-mesh, spin-polarised, 800 eV cutoff): 78 s on 16 vCPUs (Intel Xeon).", "Together these used 35 vCPU-minutes."]}}